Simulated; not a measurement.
{"formula": "CuMgPtO4", "space_group": "Imma", "property": "orbital make-up of the electronic states", "method": {"name": "r²SCAN+U (U = 3 eV on Cu), with Löwdin's projections of the states", "program": "our DFT code", "known_error": "In our tests on eleven compounds of Cr to Ni, VASP's U, which acts on other orbitals than our DFT code's, gave the d states 1 to 9 points more of the valence edge, in one made the lowest empty state another band's, and moved the d states' centre up by up to 0.4 eV and the anion's p down by up to 0.6 in the five where those were compared, while another choice of orbitals often changes a share by 10 to 60% of itself."}, "notes": ["Our DFT code projects the states on free atoms' orbitals, made orthogonal by Löwdin's method, and our own script averages over energy, so counts and shares are approximate.", "A shell's centre is the mean energy of the middle 80% of its filled states, over all its element's atoms, and its marks are the means around their 10% and 90% points. Its count includes its share of the bonds, so a formally empty shell has one too.", "What a shell has below the lowest energy that is counted, as in the 2s bands of N, O and F, is left out, so its count can be short.", "Energies are from the valence-band top, and states are counted down to −12 eV. A shell may have gaps between its marks, so its centre is a mean and needn't be a level. Weight in a distant band can pull a mark far out, and the centre too.", "The U lowers the filled states of the shell that it acts on and raises the empty ones, so these figures depend on its size.", "The shares of the highest filled and the lowest empty state are means over any states that are degenerate with them. Those within 0.3 eV can differ, since a flatter band nearby can outweigh that state.", "The rest of the states lies in shells that aren't named, such as most elements' outer s, or in no orbital, as between the atoms. Most metals' empty p shells aren't projected on, so their neighbours' counts and shares take in part of that weight.", "These states are calculated without spin–orbit coupling, which would split Pt 5d.", "The remaining notes are on the crystal's structure and ground state.", "In our tests on ten oxides and oxychlorides of divalent Cu, the gap in r²SCAN with a U missed measured ones by 0.4 eV on average, and was from 1.0 too narrow to 0.4 too wide.", "r²SCAN+U can choose the wrong magnetic order, or give one to a crystal that really has none.", "Where Cu is beyond divalent, the gap and the moments can be false: r²SCAN with a U gave both to LaCuO₃, whose films are paramagnetic metals (Wang et al., arXiv:2504.07369, 2025)."], "caution": "The crystal's structure or ground state is in some doubt; see the notes after the results.", "values": {"filled_shells": {"Cu 3d": {"electrons_per_atom": 9.2, "centre_eV": -4.1, "lower_mark_eV": -6.3, "upper_mark_eV": -2.0}, "Pt 5d": {"electrons_per_atom": 7.6, "centre_eV": -4.09, "lower_mark_eV": -7.1, "upper_mark_eV": -0.9}, "O 2p": {"electrons_per_atom": 5.1, "centre_eV": -3.97, "lower_mark_eV": -6.9, "upper_mark_eV": -1.3}}, "shares_within_0.3_eV_of_the_valence_band_top_percent": {"O 2p": 55, "Pt 5d": 38, "Cu 3d": 5, "the rest": 2}, "shares_within_0.3_eV_of_the_conduction_band_bottom_percent": {"Cu 3d": 64, "O 2p": 27, "Pt 5d": 5, "the rest": 4}, "shares_of_the_highest_filled_state_percent": {"O 2p": 55, "Pt 5d": 39, "Cu 3d": 4, "the rest": 2}, "shares_of_the_lowest_empty_state_percent": {"Cu 3d": 69, "O 2p": 24, "Pt 5d": 3, "the rest": 4}}, "structure": {"cell": {"a": 5.953, "b": 5.971, "c": 8.725}, "sites": [["Cu", "4e", 0, 0.25, 0.6483], ["Mg", "4c", 0.25, 0.25, 0.25], ["Pt", "4a", 0, 0, 0], ["O", "8h", 0, 0.0129, 0.2308], ["O", "8i", 0.2302, 0.25, 0.0111]], "relaxed_in": "r²SCAN+U (U = 3 eV on Cu)", "starting_structure": "a calculated one, made by putting other elements into a structure from the Materials Project or the Crystallography Open Database and relaxing it with the learned potential PET-OMat"}, "ground_state": {"method": "r²SCAN+U", "program": "our DFT code", "energy_above_hull_meV_per_atom": 58, "magnetic_order": "antiferromagnetic"}, "notes_on_the_results": {"notes": ["The remaining notes are on the crystal's structure and ground state.", "Started from a learned potential's guess instead, DFT relaxes the crystal into another form, with space group Imma and 10.78 Å³ per atom, which is 13 meV per atom lower, and which the energy above the hull doesn't count.", "The electrons with a U may settle in several states, and this is the lowest that a search found in this cell."]}, "run_times": {"this_property": ["Our DFT code, r²SCAN+U single point with density of states (28 atoms, 6×6×6 k-mesh, 11×11×11 k-mesh for the density of states, spin-polarised): 12 min on 16 vCPUs (AMD EPYC)."]}}